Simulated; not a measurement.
{"formula": "V8Mn2Fe", "space_group": "C2/m", "property": "orbital make-up of the electronic states", "method": {"name": "r²SCAN, with Löwdin's projections of the states", "program": "our DFT code", "known_error": "In our tests on 61 crystals, our DFT code and VASP agreed within 0.05 eV on a centre and 1 point on a share nine times in ten, but another choice of orbitals often changes a share by 10 to 60% of itself, and typically moves a centre by 0.1 eV, or by 0.3 for an early metal's d and 0.7 for a metal's p."}, "notes": ["Our DFT code projects the states on free atoms' orbitals, made orthogonal by Löwdin's method, and our own script averages over energy, so counts and shares are approximate.", "A shell's centre is the mean energy of the middle 80% of its filled states, over all its element's atoms, and its marks are the means around their 10% and 90% points. Its count includes its share of the bonds, so a formally empty shell has one too.", "Energies are from the Fermi level, and states are counted down to −12 eV, or −17 for V 3d. A shell may have gaps between its marks, so its centre is a mean and needn't be a level. Weight in a distant band can pull a mark far out, and the centre too.", "Densities of states are of both spins, and are converged to about 5%, except beside narrow peaks and in dips. Those at the Fermi level are averaged over about 0.1 eV, so beside a steep edge they take in its tail.", "The rest of the states lies in shells that aren't named, such as most elements' outer s, or in no orbital, as between the atoms. Most metals' empty p shells aren't projected on, so their neighbours' counts and shares take in part of that weight.", "The remaining notes are on the crystal's structure and ground state.", "r²SCAN puts the magnetic metals Cr, Fe and Co too low in energy beside many of their compounds, so one that has been made can seem unstable, most of all where that element is among its competing phases.", "r²SCAN can give a metal moments that are too large, or that the real one lacks, and can choose the wrong order."], "structure": {"cell": {"a": 12.22, "b": 4.081, "c": 6.427, "beta": 121.09}, "sites": [["V", "4i", 0.0936, 0, 0.4534], ["V", "4i", 0.1808, 0, 0.9149], ["V", "4i", 0.3628, 0, 0.8143], ["V", "4i", 0.4525, 0, 0.2739], ["Mn", "4i", 0.2722, 0, 0.3656], ["Fe", "2a", 0, 0, 0]], "relaxed_in": "r²SCAN", "starting_structure": "a calculated one from the Alexandria database"}, "values": {"filled_shells": {"V 3d": {"electrons_per_atom": 4.0, "centre_eV": -1.73, "lower_mark_eV": -3.5, "upper_mark_eV": -0.4}, "Mn 3d": {"electrons_per_atom": 5.9, "centre_eV": -2.02, "lower_mark_eV": -3.4, "upper_mark_eV": -0.7}, "Fe 3d": {"electrons_per_atom": 6.8, "centre_eV": -2.41, "lower_mark_eV": -3.6, "upper_mark_eV": -1.0}}, "states_at_the_fermi_level_per_eV_per_atom": 0.53, "mean_states_per_eV_per_atom_in_ranges_from_the_fermi_level": {"−1.5 to 0 eV": 1.37, "−0.3 to 0 eV": 0.83, "0 to 0.3 eV": 0.46, "0 to 1.5 eV": 1.0}, "shares_at_the_fermi_level_percent": {"V 3d": 65, "Mn 3d": 11, "Fe 3d": 5, "the rest": 19}, "states_at_the_fermi_level_per_eV_per_atom_of_its_element": {"V 3d": 0.48, "Mn 3d": 0.31, "Fe 3d": 0.3}}, "ground_state": {"method": "r²SCAN", "program": "our DFT code", "energy_above_hull_meV_per_atom": 21, "magnetic_order": "ferrimagnetic"}, "notes_on_the_results": {"notes": ["Within 1.5 eV of the Fermi level the density of states, per eV and atom and averaged over about 0.1 eV, is highest (1.73) at the upper end of that range. Within 1.5 eV of the Fermi level it is lowest (0.45) at +0.15 eV."]}, "run_times": {"this_property": ["Our DFT code, r²SCAN single point with density of states (11 atoms, 567 k-points, 3,468-point k-mesh for the density of states, spin-polarised): 2.6 min on 16 vCPUs (AMD EPYC)."]}}